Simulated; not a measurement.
{"formula": "Cs3SnTe3", "space_group": "C2/c", "property": "refractive index and optical absorption", "method": {"name": "r²SCAN+rVV10 by independent particles, moved to HSE06's gap, without excitons, local fields, phonons or spin–orbit coupling", "program": "dft", "known_error": "In our tests on 54 crystals with direct gaps over 1.2 eV, it missed the refractive index measured below the gap by 3% on average, while Abbe numbers were about a quarter too high, and absorption near the edge was often only half the measured."}, "notes": ["If p, d or f levels of Te form a band edge, spin–orbit coupling mixes them, which can brighten a weak or forbidden transition, though not one that parity forbids, and can shrink the spread between polarisations.", "The onsets share the error of HSE06's gap. In our tests on 150 semiconductors to which it gave 1 to 4 eV, HSE06 missed the measured gap by 0.3 eV on average, and was up to about 1 eV too narrow in ionic ones.", "Coordinates of k are in the reciprocal axes of the conventional cell.", "The remaining notes are on the crystal's structure and ground state.", "The gap in r²SCAN+rVV10 is typically 20 to 30% too narrow, by our tests."], "caution": "Some of these results are doubtful; see the notes after them.", "values": {"refractive_index_at_long_wavelengths": 2.33, "electronic_permittivity": 5.43, "refractive_index_at_589_nm": 2.99, "refractive_index_at_589_nm_by_polarisation": {"along b": 2.62, "at 8° from a": 3.19, "nearly perpendicular to the ab plane": 3.18}, "birefringence_at_long_wavelengths": 0.106, "birefringence_at_589_nm": 0.563, "abbe_number": null, "onset_of_direct_absorption_at_1_per_μm_eV": 1.95, "onset_above_band_gap_eV": 0.08, "onset_of_direct_absorption_at_10_per_μm_eV": 2.09, "direct_absorption_at_589_nm_per_μm": 11, "efficiency_of_an_ideal_solar_cell_0.5_μm_thick_by_direct_absorption_percent": 22.9}, "structure": {"cell": {"a": 17.505, "b": 14.357, "c": 10.26, "beta": 97.15}, "sites": [["Cs", "4e", 0, 0.0874, 0.25], ["Cs", "4e", 0, 0.3906, 0.25], ["Cs", "8f", 0.092, 0.3122, 0.6342], ["Cs", "8f", 0.2133, 0.0282, 0.6825], ["Sn", "8f", 0.1762, 0.259, 0.0474], ["Te", "8f", 0.0769, 0.1303, 0.9223], ["Te", "8f", 0.1201, 0.4354, 0.9801], ["Te", "8f", 0.1882, 0.232, 0.3168]], "relaxed_in": "r²SCAN+rVV10", "starting_structure": "a measured one from the Crystallography Open Database"}, "ground_state": {"method": "r²SCAN+rVV10", "program": "dft", "energy_above_hull_meV_per_atom": 0, "magnetic_order": "none"}, "notes_on_the_results": {"notes": ["Every transition is moved up by 0.39 eV, which makes the least direct gap 1.88 eV, as in HSE06. That is also its band gap, to within 0.02 eV.", "The transition across r²SCAN+rVV10's least direct gap, at a point near k = (0.92, 0, 0.35), is weak: its Kane energy 2|p|²/m is 0.02 eV, as a mean over polarisations. The first transition at that point whose mean Kane energy is 1 eV or more lies 0.18 eV higher.", "Some polarisation reaches 1 per μm at 1.94 eV, and at 2.11 eV all of them do, a spread of 0.18 eV. The first polarisation lies at 3° from a and the last along b, 90° apart.", "Up to 9 eV, the mean ε₂, smoothed by 0.1 eV, has peaks of 3.6 at 2.2 eV, 6.1 at 4.2 eV and 8.6 at 5.6 eV.", "Light of 589 nm lies above the direct gap, so the index there is the real part of a complex one, which we haven't tested and which can change fast with the wavelength. The mean index doesn't rise from 656 nm to 486, where it is 2.75 and 2.31, so it has no Abbe number.", "Sunlight (AM1.5G) offers 17.7 mA/cm² above the band gap of 1.87 eV, of which a film 500 nm thick on a mirror, with no reflection at its front, absorbs 15.9. With only the radiative loss of a perfect absorber with that gap, a film's efficiency would be 22.9%.", "Spin–orbit coupling, which is left out, narrows the least direct gap by 0.09 eV, and may move the onsets by as much."]}, "run_times": {"this_property": ["HSE06 single point with band energies (28 atoms, 4 k-points, bands at 6 k-points): 45 s on 32 vCPUs (AMD EPYC).", "r²SCAN+rVV10 single point with independent-particle optics (28 atoms, 18 k-points, 386 bands, k·p interpolation between the k-points): 79 s on 16 vCPUs (AMD EPYC).", "r²SCAN+rVV10 single point with independent-particle optics (28 atoms, 18 k-points, 1 k-point for the optics, 52 empty bands): 52 s on 16 vCPUs (AMD EPYC).", "Together these used 59 vCPU-minutes."]}}